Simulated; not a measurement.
{"formula": "YNi2B2C", "space_group": "I4/mmm", "property": "surface energy and work function", "of": {"face": "(0 0 1)", "terminations": ["YC, with B at 1.49 Å beneath it as cut", "B, with 2 Ni at 1.11 Å beneath it as cut"]}, "method": {"name": "r²SCAN on a slab", "program": "dft", "known_error": "In our r²SCAN tests, work functions were 0.2 eV too low on average and up to 0.7 (37 faces of 16 crystals), and five elements' mean surface energies within 21% of measurement; compounds' are untested."}, "notes": ["The slab has no spin, so any moment that Ni would take up at the face is left out.", "The surface stress is rough: in our test on one face of a metal, it went from 0.8 to 1.9 N/m with the mesh and the thickness.", "The slab's two sides differ, so its energy and stress are their means, and any pair of numbers is in the order of the terminations.", "The slab is bare and stoichiometric. A learned potential (PET-OMat) chose its cut and starting positions, from which r²SCAN relaxed it, with its middle held. A reconstruction may have been missed, and no other thickness was tried."], "structure": {"cell": {"a": 3.519, "c": 10.404}, "sites": [["Y", "2a", 0, 0, 0], ["Ni", "4d", 0, 0.5, 0.25], ["B", "4e", 0, 0, 0.3565], ["C", "2b", 0, 0, 0.5]], "relaxed_in": "r²SCAN", "starting_structure": "a calculated one from the Materials Project", "slab": {"atoms": 18, "thickness_A": 15.6, "surface_cell": {"a": 3.52, "b": 3.52, "gamma": 90.0}}}, "values": {"mean_surface_energy_J_per_m2": 2.03, "work_function_eV": [2.86, 5.59], "mean_tensile_surface_stress_averaged_over_directions_N_per_m": 0.9, "outer_atoms_move_out_from_slab_middle_A": [{"Y": -0.04, "C": 0.04}, {"B": -0.33}]}, "ground_state": {"method": "r²SCAN", "program": "dft", "energy_above_hull_meV_per_atom": 0, "magnetic_order": "none"}, "notes_on_the_results": {"notes": ["The cut breaks 32.3 Y–Ni (3.14 Å) and 8.1 B–C (1.49 Å) bonds per nm², besides 32.3 Y–B (2.90 Å) contacts, for the two new faces together."]}, "run_times": {"this_property": ["The learned potential PET-OMat, first guess at the structure, which DFT may not use (6 atoms): 8 s on 4 vCPUs (Intel Xeon).", "The learned potential PET-OMat, screening and relaxations of candidate slabs, 3 runs (at most 112 atoms): from 41 s (1 face) to 3.0 min (12 faces) on 16 vCPUs, summing to 4.9 min.", "r²SCAN relaxation in a fixed cell, 4 runs (cell with vacuum): from 13 s (18 atoms, 121 k-points, 5 steps) to 93 s (30 atoms, 121 k-points, 6 steps) on 16 vCPUs (AMD EPYC), summing to 3.5 min.", "r²SCAN single point, 5 runs: from 17 s (18 atoms, 256 k-points, cell with vacuum) to 1.8 min (30 atoms, 256 k-points, cell with vacuum) on 16 vCPUs (AMD EPYC), summing to 4.8 min.", "r²SCAN single point, 3 runs (6 atoms): from 31 s (3,328 k-points) to 86 s (3,190 k-points) on 4 vCPUs (AMD EPYC), summing to 2.7 min.", "Together these used 3.7 vCPU-hours.", "These runs were for 4 cuts of its faces together."]}}